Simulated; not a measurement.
{"film": "amorphous In–Ga oxide (In:Ga = 3:1)", "defect": "an oxygen vacancy", "series": "Oxygen vacancies in amorphous In–Ga oxide (In:Ga = 3:1), from site to site", "method": "Plane-wave PAW DFT in our DFT code, at the one k-point (¼, ¼, ¼) and at the film's own fixed lattice. r²SCAN found the structures, with the middle of a smooth cutoff at 330 eV in the searches and then at 540 eV. HSE06, DD-PBE0 and HISS are single points at those structures, at 510 eV. DD-PBE0 has 1/ε∞ = 0.255 of exact exchange, by the film's calculated ε∞, and HISS is a double range-separated hybrid. An even number of electrons was relaxed without spin, and then tested for a lower magnetic state in r²SCAN, but in the hybrids only at saddles with a narrow gap. \"HSE06, relaxed\" is no single point, but has each structure converged again in HSE06. At each charge DFT relaxed starting structures about the site, and for a full shell that stayed there a learned potential proposed more. The lowest form at the site was taken, which needn't be the lowest in the cell. Where hops were searched, it then settled, step by step, into any lower minimum that it reaches with its electrons kept, either over less than 0.2 eV or, if that minimum is no hop away, by a way no higher than its lowest hop. Values are for the settled form unless they say otherwise. A vacancy lies at that O site of the perfect film which is left over when all O are matched to those by the least movement, so it can move while trapped electrons stay on some of the same metals. An ionised one often settles at another site, and its main level then includes that move. Annealing, which wasn't done, would let an ionised one find lower sites and the glass close up further about it, and so raise its levels. A formation energy has the Fermi level at the conduction edge, counts O from ½O₂ and H from ½H₂ at rest, and has Kumagai and Oba's correction for a charge's images. A level (q/q′) is the Fermi level at which those charges tie. Levels are counted from the same method's conduction edge in the perfect cell, with its atoms at rest, so a negative one is in the gap and a positive one in the band. That edge is at Γ, from a 2×2×2 mesh. Electrons that spread over more than a quarter of the atoms are the band's, and give no value. Atoms' shares and charges, lengths and harmonic wavenumbers are r²SCAN's. A free energy adds the ideal gas and three modes for each atom that comes or goes, and no other change in the film's vibrations or edges. To see whether the glass itself had relaxed, each full shell's form was undone, with any missing O put back in the best of up to 25 holes. A form one hop away wasn't, and may include such a gain. It's the end of one of the lowest few hops, and others may end lower. In, Ga and Zn count as bonded to O within 2.65, 2.35 and 2.5 Å, and to H within 2.45, 2.2 and 2.25. A bond to O is broken or made if it passes that by 0.15 Å on both sides. Coordinates are in Å from the O, the vacant site, the H or the middle of two H.", "film's_making": "The film is modelled by 8 cubic, periodic and stoichiometric cells of 180 atoms, with no surface and no hydrogen of their own. A learned potential cooled each from a melt, at 10 K/ps from 1,900 to 700 K, at no pressure. r²SCAN relaxed the cells to zero pressure, though a cube keeps a shear stress of about 1 GPa, and aged them: it put a vacancy (neutral, and +2) or a proton at each O, or a hydride beside each metal atom, relaxed, undid that and relaxed again, and kept any form that was over 0.04 eV lower with no O–O or metal–metal bond. A wider search can still find lower ones. A sputtered or ALD film isn't made so, and its structure may differ.", "known_errors": "At 34 sites r²SCAN's search was repeated with twice the effort and another seed. Of their 60 forms, 49 kept their energy within 0.05 eV. Seven came out lower, by up to 0.4 eV (about 30% of r²SCAN's gap), and four higher, by up to 0.75. Forms in five compositions were relaxed again in cells eight times as large, in r²SCAN at the lower cutoff and with no new search. Some bare vacancies then gave their electrons to the band, and fell by 0.4 to 1.5 eV (30% of r²SCAN's gap or more), so the small cell can hold forms that a film wouldn't. They were all three neutral ones whose filled level lay within 0.3 eV of the conduction edge, three of 13 from there to 0.7, and seven of nine at +1 within 0.6, but none of 13 deeper forms. With electrons kept at the defect, 39 levels moved by 0.05 eV (root mean square; 4% of that gap), and 81 formation energies by 0.06, but 20 others, in which more than five atoms move over 0.5 Å, by 0.18 (15%). At the same structures, 16 r²SCAN levels differed in VASP by 0.04 eV, and 40 formation energies by 0.07 (root mean squares; 3 and 5% of the gap). From each method's conduction edge, 29 levels lay on average 0.57 eV higher in r²SCAN than in the RPA with G₀W₀'s edge, and 0.40 higher in HSE06 (19 and 14% of G₀W₀'s gap). DD-PBE0's and HISS's differed from the RPA's by 2 and 5% of it (root mean squares), though their gaps are 17% wider. Where the ionised vacancy barely stays at its site, how far it settles depends on the search. ", "lab_check": "We found no measured thermodynamic level or formation energy of this defect in an amorphous film, so those and their trends with composition are unchecked. In crystalline ZnO, each method makes the vacancy deep, with no stable +1 charge, as is observed. Its filled level's depth there was 32% (1.0 eV) less than its absorption peak's energy in HSE06, which misses our bar of 0.8 eV, and 9 to 11% less in DD-PBE0 and HISS. With no bar set, 53 neutral vacancies' filled levels in amorphous InGaZnO₄ were compared with the mean optical depths of states in two sorts of transistor, which were put down to vacancies only by comparison with DFT. On average HSE06's were 17 and 31% too shallow, DD-PBE0's 36 and 13% too deep, and HISS's within 15%. HSE06's gap of amorphous InGaZnO₄ is 21% under measured ones, and DD-PBE0's and HISS's are 8 to 9% over.", "cell": {"atoms": "In54 Ga18 O108", "side_Å": 13.26, "film's_density_g/cm³": 6.51}, "site": "cell 4, site 122 (In3Ga), an O that was chosen at random, apart from its cell's others", "that_O_in_the_perfect_film": {"its_metals_(and_how_many_O_each_has)": "Ga at 1.85 Å (4 O), In at 2.17 Å (6 O), In at 2.31 Å (5 O), In at 2.32 Å (6 O)", "Bader_charge_e": -1.32, "electron's_potential_energy_over_the_mean_at_O_eV": -0.51, "atoms_within_3.5_Å_xyz": "O 0.00 0.00 0.00; Ga 0.35 1.36 -1.21; In 0.96 0.14 1.94; In 1.17 -1.97 -0.26; In -2.15 -0.82 -0.31; O -0.86 -2.50 -0.38; O 2.66 -0.69 0.84; O 2.19 1.49 -1.35; O -2.68 1.30 0.09; O -0.21 0.89 -2.88; O -0.11 3.03 -0.62; O 0.46 -1.93 2.38; O -2.39 -0.87 1.89; O 1.75 2.10 1.69; O 2.19 -1.39 -1.96; Ga -2.34 1.13 2.06; O -0.68 0.65 3.24; Ga 3.37 0.59 -0.30"}, "cell's_gap_eV": {"r²SCAN": 1.29, "HSE06": 2.25, "DD-PBE0": 2.99, "HISS": 3.19, "HSE06, relaxed": 2.3}, "calculated_static_permittivity_in_the_correction": 15.0, "charges": [{"charge": "+2", "starting_structures": "29, of which 4 went to another place or bonding", "has_settled_at_another_O_site": {"its_metals_(and_how_many_O_each_has)": "Ga at 1.89 Å (4 O), In at 2.17 Å (5 O), In at 2.19 Å (5 O)", "Bader_charge_e": -1.3, "electron's_potential_energy_over_the_mean_at_O_eV": -0.11}, "from_the_chosen_site_Å": 4.88, "film's_change": {"furthest_move": "O by 2.88 Å", "move_over_0.5_Å": "12 O, 6 In and 2 Ga", "bonds_broken": "11 In–O and 4 Ga–O", "bonds_made": "11 In–O and 2 Ga–O"}, "atoms_within_3.5_Å_xyz": "O 0.39 -0.41 -1.69; In 0.92 1.67 -0.76; Ga -1.35 -1.09 -1.65; O -1.71 -1.78 0.00; In 2.24 -1.47 -0.81; O 2.85 0.40 -0.12; O -1.01 2.47 -1.25; O 1.63 2.23 1.17; In -0.54 -2.63 1.48; O 1.43 -2.73 0.54; O -3.00 0.75 0.73; O -0.29 1.16 2.98; O -2.37 0.37 -2.22; In -2.17 0.67 2.60", "formation_energy_eV": {"r²SCAN": 1.92, "HSE06": 1.86, "DD-PBE0": 2.5, "HISS": 2.63, "HSE06, relaxed": 1.93}, "of_which_the_images'_correction_in_r²SCAN_eV": 0.34, "formation_energy_at_the_chosen_site,_before_it_settles_eV": {"r²SCAN": 3.65, "HSE06": 3.67, "DD-PBE0": 4.34, "HISS": 4.8, "HSE06, relaxed": 3.74}}, {"charge": "+1", "starting_structures": "5, of which 2 gave electrons to the conduction band", "trapped_electrons": {"of_the_highest_filled_level": "In with 6 O has 18% (and gains 0.33 e), Ga with 4 O has 15% (and gains 0.27 e)", "closest_of_those_metals": "In–Ga at 2.96 Å, against 3.44 in the perfect film"}, "film's_change": {"furthest_move": "In by 1.37 Å", "move_over_0.5_Å": "4 In, 6 O and 3 Ga", "bonds_broken": "4 In–O and 2 Ga–O", "bonds_made": "6 In–O and 2 Ga–O"}, "trapped_electrons'_Kohn–Sham_level_eV": {"r²SCAN": -0.48, "HSE06": -0.95, "DD-PBE0": -1.63, "HISS": -1.5, "HSE06, relaxed": -1.14}, "formation_energy_eV": {"r²SCAN": 4.2, "HSE06": 4.26, "DD-PBE0": 4.62, "HISS": 5.27, "HSE06, relaxed": 4.29}, "of_which_the_images'_correction_in_r²SCAN_eV": 0.09}, {"charge": "0", "starting_structures": "35, of which 7 gave electrons to the conduction band", "trapped_electrons": {"of_the_highest_filled_level": "Ga with 3 O has 20% (and gains 0.60 e), In with 5 O has 17% (and gains 0.53 e)", "closest_of_those_metals": "Ga–In at 2.66 Å, against 3.44 in the perfect film"}, "film's_change": {"furthest_move": "In by 1.40 Å", "move_over_0.5_Å": "3 In, 3 O and 3 Ga", "bonds_broken": "4 In–O and 1 Ga–O", "bonds_made": "5 In–O and 1 Ga–O"}, "atoms_within_3.5_Å_xyz": "Ga 0.40 1.31 -0.52; In 0.86 -0.29 1.55; O -0.44 0.72 -2.10; O -0.75 -2.13 -0.27; In -2.30 -0.75 -0.35; O 2.12 1.25 -1.42; O -2.60 1.32 0.13; O 2.81 -0.79 0.79; O 1.84 2.14 1.45; O 0.06 3.14 -0.53; O -2.42 -0.87 1.91; O 0.16 -2.25 2.27; In 1.03 -0.39 -3.09; O -0.69 0.59 3.21; Ga -2.33 1.12 2.13; In 0.98 -3.11 -1.03; Ga 3.41 0.54 -0.31; O 2.19 -1.73 -2.09", "trapped_electrons'_Kohn–Sham_level_eV": {"r²SCAN": -0.65, "HSE06": -1.21, "DD-PBE0": -1.9, "HISS": -1.78, "HSE06, relaxed": -1.35}, "formation_energy_eV": {"r²SCAN": 3.93, "HSE06": 3.64, "DD-PBE0": 3.67, "HISS": 4.09, "HSE06, relaxed": 3.63}}], "level_(+2/0)_from_the_conduction_edge_eV": {"r²SCAN": 1.01, "HSE06": 0.89, "DD-PBE0": 0.58, "HISS": 0.73, "HSE06, relaxed": 0.85}, "stable_charge_at_the_conduction_edge,_before_any_hop": {"r²SCAN": "+2", "HSE06": "+2", "DD-PBE0": "+2", "HISS": "+2", "HSE06, relaxed": "+2"}, "those_methods_agree_on_it": true, "levels_with_every_charge_at_the_chosen_site_eV": {"(+2/0)": {"r²SCAN": 0.14, "HSE06": -0.02, "DD-PBE0": -0.34, "HISS": -0.35, "HSE06, relaxed": -0.05}, "(+2/+1)": {"r²SCAN": 0.55, "HSE06": 0.59, "DD-PBE0": 0.27, "HISS": 0.47, "HSE06, relaxed": 0.56}, "(+1/0)": {"r²SCAN": -0.27, "HSE06": -0.62, "DD-PBE0": -0.95, "HISS": -1.17, "HSE06, relaxed": -0.66}}, "correlation_energy_U_there,_the_second_electron's_level_less_the_first's_eV": {"r²SCAN": -0.82, "HSE06": -1.2, "DD-PBE0": -1.22, "HISS": -1.65, "HSE06, relaxed": -1.21}, "notes": ["At charge +2, the film doesn't go back once the defect is undone, but in r²SCAN stays 0.15 eV over where it began.", "At charge +1, in r²SCAN, the highest filled level lies over the conduction edge or within 0.6 eV of it, so in a larger cell the band may take its electrons."], "note_on_the_runs": "A run of rough relaxations has up to four, with the time of all and the steps of the longest.", "run_times": ["rough r²SCAN relaxations of a search, in our DFT code, 38 runs (179 to 180 atoms): 98 to 1,055 s each on 8 vCPUs (AMD EPYC).", "relaxations with a learned potential, and not DFT, 2 runs (179 atoms): 7 to 12 s each on one shared H100.", "rough r²SCAN relaxations of a search, in our DFT code, 12 runs (179 to 180 atoms): 156 to 3,365 s each on 4 vCPUs (AMD EPYC, Intel Xeon).", "r²SCAN relaxation and single point, in our DFT code, 5 runs (179 to 180 atoms): 183 to 470 s each on 8 vCPUs (AMD EPYC, Intel Xeon).", "single points in HSE06, DD-PBE0, HISS, with the search for lower states, in our DFT code, 4 runs (179 atoms): 45 to 162 s each on one H100.", "HSE06 relaxation and single point, in our DFT code, 4 runs (179 atoms): 22 to 74 s each on one H100.", "the molecule O₂ in each method, in our DFT code (2 atoms): 43 s on one H200.", "r²SCAN force constants by finite differences, in our DFT code (180 atoms): 199 s on 8 vCPUs (AMD EPYC).", "rough r²SCAN relaxations of a search, in our DFT code (180 atoms): 8 s on one H200.", "r²SCAN relaxation and single point, in our DFT code (180 atoms): 12 s on one H200.", "single points in HSE06, DD-PBE0, HISS, with the search for lower states, in our DFT code (180 atoms): 41 s on one H200.", "HSE06 relaxation and single point, in our DFT code (180 atoms): 24 s on one H200.", "single points in r²SCAN, HSE06, DD-PBE0, HISS, with the search for lower states, in our DFT code (180 atoms): 150 s on one H200.", "single points in HSE06, with the search for lower states, in our DFT code (180 atoms): 41 s on one H200."]}